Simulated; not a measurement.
{"formula": "SrGa2Sb2O7", "space_group": "R32", "property": "second-order optical susceptibility", "method": {"name": "r²SCAN perturbation theory to third order, for the electrons at low frequency with the ions held", "program": "The DFT code, with our own scripts for the figures over directions", "known_error": "In our tests on 17 crystals with gaps over 1.5 eV in r²SCAN, a main entry was typically 15% from the one measured with infrared light and at worst 3 times it, in NaNO₂, and small entries were far rougher."}, "notes": ["The response has local fields but no excitons, and keeps r²SCAN's own gap, which is about 3.6 eV on its k-mesh, though a mesh can miss the band edges.", "d is half of χ⁽²⁾, in Voigt's notation with x along a and z along c. Symmetry, and Kleinman's at low frequency, gives the entries that aren't listed, and all change sign in the inverted crystal.", "A powder's d is Kurtz and Perry's root mean square over orientations, which ignores phase matching. The largest d is a size, without its sign.", "Miller's ratio is the powder's d over the cube of the mean linear susceptibility.", "The values leave out spin–orbit coupling.", "The remaining notes are on the crystal's structure and ground state.", "The gap in r²SCAN is typically 20 to 30% too narrow, by our tests."], "values": {"powder_d_pm_per_V": 2.05, "largest_d_with_pump_and_harmonic_polarised_alike_pm_per_V": 2.97, "light_polarised_for_that_d": "along a", "d_pm_per_V": {"d11": -2.97}, "refractive_indices_for_light_polarised": {"across c": 1.901, "along c": 1.753}, "miller_ratio_pm_per_V": 0.142}, "structure": {"cell": {"a": 5.422, "c": 23.914}, "sites": [["Sr", "3a", 0, 0, 0], ["Ga", "6c", 0, 0, 0.4249], ["Sb", "6c", 0, 0, 0.2232], ["O", "3b", 0, 0, 0.5], ["O", "18f", 0.0102, 0.6267, 0.9343]], "relaxed_in": "r²SCAN", "starting_structure": "a calculated one, made by putting other elements into a structure from the Materials Project or the Crystallography Open Database and relaxing it with the learned potential PET-OMat"}, "ground_state": {"method": "r²SCAN", "program": "dft", "energy_above_hull_meV_per_atom": 32, "magnetic_order": "none"}, "run_times": {"this_property": ["r²SCAN DFPT Raman tensors and χ⁽²⁾ with their ground state (12 atoms, 3×3×3 k-mesh, 4×4×4 k-mesh for the density and further k-points of its own for the field's response): 32 s on 16 vCPUs (AMD EPYC)."]}}